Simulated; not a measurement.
{"formula": "BaGdCuFeO5", "space_group": "P4mm", "property": "magnetic ground state among collinear orders", "method": {"name": "r²SCAN+U (U = 2.5 eV on Fe)", "program": "dft", "known_error": "On oxides and halides with a U in our tests, it told rightly whether a magnet has a net moment or is an antiferromagnet in 158 of 184, missed measured ordered moments by 0.3 μB on average, and gave an order to 10 of 11 that really have none. Its competing phases and elements may have used any of our builds. Put on one zero, their energies agreed within 0.13 meV per atom in nine of ten, but about one magnetic run in fifty ended in another state."}, "notes": ["The moments are spins alone, and a site's is that within a sphere whose radius is about 0.4 of its atom's shortest bond.", "A label such as O1 counts that element's sites, in the structure's order."], "caution": "Some of these results are doubtful; see the notes after them.", "values": {"magnetic_order": "antiferromagnetic", "kind_of_order_is_decided_in_this_method": true, "net_moment_μB_per_formula_unit": 0.0, "site_moments_μB": {"Gd": [6.88, -6.88], "Cu": [0.51, -0.51], "Fe": [3.7, -3.7], "O1": [0.21, -0.21]}, "list_of_orders": [{"order": "the ground state's order (spins opposed in all of the Fe–Fe pairs at 3.88 Å, half of the Fe–Gd pairs at 3.36 Å and half at 6.51 Å)", "energy_meV_per_magnetic_atom": -80}, {"order": "spins opposed in half of the Fe–Fe pairs at 3.88 Å, half of the Fe–Gd pairs at 3.36 Å and half at 6.51 Å (no moment on Cu)", "energy_meV_per_magnetic_atom": -35}, {"order": "spins opposed in none of the Fe–Fe pairs at 3.88 Å, all of the Fe–Gd pairs at 3.36 Å and none at 6.51 Å (no moment on Cu)", "energy_meV_per_magnetic_atom": -4.5}, {"order": "Fe opposed to Gd (spins opposed in none of the Fe–Fe pairs at 3.88 Å, all of the Fe–Gd pairs at 3.36 Å and all at 6.51 Å) (no moment on Cu)", "energy_meV_per_magnetic_atom": -4.1}, {"order": "parallel spins (no moment on Cu)", "energy_meV_per_magnetic_atom": 0}]}, "structure": {"cell": {"a": 3.88, "c": 7.786}, "sites": [["Ba", "1a", 0, 0, 0], ["Gd", "1a", 0, 0, 0.4693], ["Cu", "1b", 0.5, 0.5, 0.2561], ["Fe", "1b", 0.5, 0.5, 0.7163], ["O", "1b", 0.5, 0.5, 0.9536], ["O", "2c", 0.5, 0, 0.2789], ["O", "2c", 0.5, 0, 0.6516]], "relaxed_in": "r²SCAN+U (U = 2.5 eV on Fe)", "starting_structure": "a calculated one from the Alexandria database"}, "ground_state": {"method": "r²SCAN+U", "program": "dft", "energy_above_hull_meV_per_atom": 0}, "notes_on_the_results": {"notes": ["By their coarse meshes of k-points, the list's energies can be several meV off.", "Cu and Fe spins are opposed in all of the Cu–Fe pairs at 3.58 Å and in all of the Cu–Cu pairs at 3.88 Å. Gd spins are opposed in all of the Gd–Gd pairs at 3.88 Å and in none at 5.49 Å. The pairs of Cu and Fe spins that O bridges at over 140° are Cu–O–Cu at 3.88 Å (170°), all opposed; Fe–O–Fe at 3.88 Å (151°), all opposed; and Cu–O–Fe at 4.20 Å (180°), all parallel.", "This is the lowest state found from 16 collinear starts. The list's distances and energies, per Gd or Cu or Fe atom, are from rougher runs with fewer k-points, on the structure relaxed from parallel spins. With the two compared states relaxed and with the full k-points, this state lies 83 meV per Gd or Cu or Fe atom below parallel spins. The list leaves out further states, from −1.2 up. In the list, the states at −35, −4.5, −4.1 and 0 are metals.", "The crystal has moments on Cu, which has no U, and in our tests on such compounds the gap in r²SCAN+U was typically a third of HSE06's."]}}